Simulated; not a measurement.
{"formula": "Sc2GaGe", "space_group": "Amm2", "property": "plasma frequency and Fermi velocity", "method": {"name": "r²SCAN", "program": "The DFT code and BoltzTraP2 26.3.1", "known_error": "In our tests on 28 metals, its plasma frequencies missed the measured ones by 13% in the median and were mostly too high, most of all in the magnets Fe and FeSn, at 1.7 and 2.6 times the measured."}, "notes": ["BoltzTraP2 interpolated the bands from 424 irreducible k-points. The sums over the Fermi surface are at 300 K, without spin–orbit coupling. The plasma frequency is Drude's, unscreened. All electrons are taken to have one mean free path λ, which isn't calculated. Correlations that make electrons heavier are left out."], "values": {"plasma_frequency_eV": 3.62, "rms_fermi_velocity_1e5_m_per_s": 3.95, "resistivity_times_mean_free_path_1e-16_ohm_m2": 15.5, "lowest_plasma_frequency_eV": 2.17, "highest_plasma_frequency_eV": 4.95, "resistivity_times_mean_free_path_along_best_axis_1e-16_ohm_m2": 8.34, "resistivity_times_mean_free_path_along_worst_axis_1e-16_ohm_m2": 40.3}, "structure": {"cell": {"a": 3.801, "b": 4.049, "c": 10.104}, "sites": [["Sc", "2a", 0, 0, 0], ["Sc", "2b", 0.5, 0, 0.2755], ["Ga", "2a", 0, 0, 0.7224], ["Ge", "2b", 0.5, 0, 0.5542]], "relaxed_in": "r²SCAN", "starting_structure": "a calculated one, made by putting other elements into a structure from the Materials Project or the Crystallography Open Database and relaxing it with the learned potential PET-OMat"}, "ground_state": {"method": "r²SCAN", "program": "dft", "energy_above_hull_meV_per_atom": 1, "magnetic_order": "none"}, "notes_on_the_results": {"notes": ["The plasma frequency is 4.95 eV along a, 3.19 along c and 2.17 along b, with a root mean square of 3.62. On their own k-mesh, these sums have 0.63 states per eV and atom at the Fermi level.", "The resistivity times λ is 8.34 × 10⁻¹⁶ Ω m² along a, 20.7 along c and 40.3 along b, with a harmonic mean of 15.5."]}, "run_times": {"this_property": ["r²SCAN single point with band energies, 3 runs (4 atoms, 576 k-points): from 12 s (bands at 161 k-points) to 27 s (bands at 424 k-points) on 4 vCPUs (AMD EPYC), summing to 60 s.", "BoltzTraP2, band interpolation and Boltzmann transport, 2 runs (4 atoms, 3 bands): 4 s (161 irreducible k-points) and 4 s (424 irreducible k-points) on 4 vCPUs (AMD EPYC).", "Together these used 4.5 vCPU-minutes."]}}